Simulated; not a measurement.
{"formula": "C6H8ClNO3", "space_group": "P2_1/c", "property": "refractive index and optical absorption", "method": {"name": "r²SCAN+rVV10 by independent particles, moved to HSE06's gap, without excitons, local fields, phonons or spin–orbit coupling", "program": "dft", "known_error": "In our tests on three crystals of molecules or rare-gas atoms the refractive index was 6 to 9% too high, partly because their relaxed cells are denser than the measured ones."}, "notes": ["Local fields, which are strong in a molecule or a molecular ion, would lower the index most along its bonds, and can halve the birefringence, though they hardly changed a carbonate's.", "The onsets rest on HSE06's gap, which is too narrow in such crystals, and leave out excitons, which lower a real edge and so take back much of that error, or reverse it. In our two tests, that gap lay 0.3 and 0.4 eV above the measured edge of absorption.", "Coordinates of k are in the reciprocal axes of the conventional cell.", "The remaining notes are on the crystal's structure and ground state.", "In a crystal of molecules, the gap in r²SCAN+rVV10 was typically 35 to 45% narrower than by G₀W₀ in our tests."], "values": {"refractive_index_at_long_wavelengths": 1.7, "electronic_permittivity": 2.9, "refractive_index_at_589_nm": 1.74, "refractive_index_at_589_nm_by_polarisation": {"at 48° from a": 1.67, "along b": 1.69, "at 28° from c": 1.85}, "birefringence_at_long_wavelengths": 0.162, "birefringence_at_589_nm": 0.183, "abbe_number": 25, "onset_of_direct_absorption_at_1_per_μm_eV": 4.2, "onset_above_band_gap_eV": 0.03, "onset_of_direct_absorption_at_10_per_μm_eV": 4.34, "direct_absorption_at_589_nm_per_μm": 0, "efficiency_of_an_ideal_solar_cell_0.5_μm_thick_by_direct_absorption_percent": 0.0}, "structure": {"cell": {"a": 6.767, "b": 8.31, "c": 14.349, "beta": 109.99}, "sites": [["C", "4e", 0.0027, 0.1028, 0.1903], ["C", "4e", 0.0594, 0.2034, 0.0459], ["C", "4e", 0.1187, 0.1015, 0.1268], ["C", "4e", 0.1702, 0.704, 0.3288], ["C", "4e", 0.1692, 0.2212, 0.9721], ["C", "4e", 0.2248, 0.6982, 0.9117], ["H", "4e", 0.0473, 0.0264, 0.2552], ["H", "4e", 0.1542, 0.6284, 0.0333], ["H", "4e", 0.2626, 0.7068, 0.2803], ["H", "4e", 0.2538, 0.024, 0.139], ["H", "4e", 0.3571, 0.6163, 0.9315], ["H", "4e", 0.3891, 0.1348, 0.9307], ["H", "4e", 0.4329, 0.1121, 0.7889], ["H", "4e", 0.4912, 0.7248, 0.1551], ["O", "4e", 0.1089, 0.1789, 0.4064], ["O", "4e", 0.3248, 0.1203, 0.9863], ["O", "4e", 0.4921, 0.1597, 0.8553], ["N", "4e", 0.1096, 0.7016, 0.9708], ["Cl", "4e", 0.3836, 0.4887, 0.1487]], "relaxed_in": "r²SCAN+rVV10", "starting_structure": "a measured one from the Crystallography Open Database"}, "ground_state": {"method": "r²SCAN+rVV10", "program": "dft", "energy_above_hull_meV_per_atom": 169, "magnetic_order": "none"}, "notes_on_the_results": {"notes": ["Every transition is moved up by 0.95 eV, which makes the least direct gap 4.20 eV, as in HSE06. The band gap in HSE06 is 4.17 eV, and without phonons nothing is absorbed between the two.", "The transition across r²SCAN+rVV10's least direct gap, at the zone-boundary point k = (0, 0.5, 0), is weak: its Kane energy 2|p|²/m is 0.01 eV, as a mean over polarisations. Several states lie at each end, and the Kane energy is summed over those at one end. The first transition at that point whose mean Kane energy is 1 eV or more lies 1.07 eV higher.", "The polarisations' onsets lie close together: their spread, from where one reaches 1 per μm to where all do, is 0.08 eV.", "Up to 11 eV, the mean ε₂, smoothed by 0.1 eV, has 5 peaks, of which the lowest in energy and the most prominent are 1.2 at 4.4 eV, 3.4 at 5.4 eV, 4.2 at 6.3 eV and 1.4 at 7.3 eV.", "The remaining notes are on the crystal's structure and ground state.", "Its volume ends 6% smaller than in the measured structure from which it began. The calculation leaves out thermal and zero-point expansion."]}, "run_times": {"this_property": ["HSE06 single point with band energies (76 atoms, 12 k-points, bands at 8 k-points): 52 s on 32 vCPUs (Intel Xeon).", "r²SCAN+rVV10 single point with independent-particle optics (76 atoms, 24 k-points, 12-point k-mesh for the optics, 307 bands, k·p interpolation between the k-points): 72 s on 16 vCPUs (Intel Xeon).", "r²SCAN+rVV10 single point with independent-particle optics (76 atoms, 24 k-points, 1 k-point for the optics, 106 empty bands): 60 s on 16 vCPUs (Intel Xeon).", "Together these used 63 vCPU-minutes."]}}